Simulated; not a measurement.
{"formula": "Ba5O4", "space_group": "I4/m", "property": "band gap", "method": {"name": "HSE06, without phonons or spin–orbit coupling", "program": "dft", "known_error": "In our tests HSE06 closed several narrow gaps, of up to 0.3 eV, and an optical one of 0.75 eV. A zero can also be false where the real crystal has a lower symmetry."}, "notes": ["The calculation keeps the crystal's symmetry, so it could miss a gap that needs orbitals or charges to order, or atoms to pair."], "values": {"band_gap_eV": 0.0}, "structure": {"cell": {"a": 8.808, "c": 5.542}, "sites": [["Ba", "2a", 0, 0, 0], ["Ba", "8h", 0.1868, 0.3896, 0], ["O", "8h", 0.0999, 0.701, 0]], "relaxed_in": "r²SCAN+rVV10", "starting_structure": "a calculated one from the Alexandria database"}, "ground_state": {"method": "r²SCAN+rVV10", "program": "dft", "energy_above_hull_meV_per_atom": 62, "band_gap_eV": 0.0, "magnetic_order": "none"}, "run_times": {"this_property": ["HSE06 single point with band energies (9 atoms, 81 k-points, bands at 6 k-points): 1.8 min on 16 vCPUs (AMD EPYC)."]}}